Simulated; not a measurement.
{"defect": "interstitial H", "place": "0.1 Å into the Ge from interface 2, the lower (001) face of Ge under HfO₂", "stack": "HfO₂ on Ge(001)", "series": ["interstitial H in a stack of HfO₂ on Ge(001), by its depth at interface 2, the lower (001) face of Ge under HfO₂"], "model": "The clean cell has 215 atoms and is 11.4 × 11.4 Å in the plane. It repeats 15 Å of Ge and 13 Å of amorphous HfO₂, with no vacuum. The cell is a periodic stack of 15 Å of Ge(001), at its own r²SCAN lattice in the plane, and 13 Å of amorphous HfO₂, of about 10.0 g/cm³. The channel's two faces have 24 Ge–O and 4 Ge–H bonds, and 2 Ge–Ge between their own atoms. The film has just enough oxygen to close every shell. The learned potentials NEP89 and PET-MAD melted the film and cooled it over about 160 ps, with restraints that kept the faces' chosen bonds, the layers and a small dipole, and kept it from crystallising. It was chosen from several such quenches for a clean gap and a weak field in the channel, in r²SCAN. r²SCAN made and undid 12 defects in it, to let it settle, and relaxed its atoms and its period. A real interface has many local structures, and this is only one model.", "method": "Plane-wave PAW DFT in our DFT code, with waves that fade out about a cutoff of 510 eV and end at 561, the one k-point (¼, ¼, ¼) and 0.01 eV of Gaussian smearing. The meta-GGA r²SCAN and the screened hybrid HSE06 each relaxed all the atoms, at a fixed lattice. The learned potential PET-MAD, which knows no charge, relaxed 78 starts near this site and proposed 21 forms. Rough neutral single points, and then the relaxed states' orbitals, suggested which charges could be stable with the Fermi level between about -1.6 and 2.5 eV on HSE06's scale below. No charge past ±4 was tried, nor past ±2 in a cell that differs from the clean one only by an O atom or an added H. r²SCAN relaxed the likeliest forms, and some that were built by rule, with the charge +1, 0 or −1. In each charge that it held, it also relaxed any new form among the lowest two that another learned potential found from those forms and 32 or more distortions. That search had two rounds, whose starts and forms are counted together, repeats included. The second had more and other distortions, and handed up to twice as many forms to r²SCAN. In the end each charge's Gaussian was moved across the layers from the defect's centre, by its fitted dipole over that charge and by 4 Å at most. The dipole was fitted again there, and that correction is the one used unless it gave a lower energy. The forms were then ranked again. HSE06 relaxed the lowest of them and further starts, with the charge +1, 0 or −1. Each charge's lowest state was then solved again, in every functional, with a free spin and a search for lower electronic states. A charge counts only if it stays at the defect. Its periodic images are removed by this study's own solution of Komsa and Pasquarello's model, with a Gaussian charge and a fitted dipole between layers of calculated permittivity, lined up at the far atoms. As a check, HSE06 relaxed each state again in a cell of twice the area, without that search. A layer's band edges are calculated apart, in the same functional on a k-mesh, and lined up by the potential at its inner atoms. They are the bulk material's, and lack a thin layer's confinement, though a monolayer's are those of the lone sheet. A crystal's have r²SCAN's shift from spin–orbit coupling, which nothing else has, and a glass's lie in the tails of its bands. No energy has vibrations or temperature.", "known_errors": "Against 10 measured levels of dangling bonds at Si and SiC under SiO₂, HSE06 was 0.58 eV off on average (28% of the gap). That failed our check, as it did no better between like cases than predicting no change. On Si its +1/0 levels were on average 0.31 eV too low (28%), and its 0/−1 levels 0.13 eV too high (12%). On SiC those of a C adatom over a second-layer C, which may not be the measured centre, were 2.01 eV too high (62%). Against 46 measured levels of main-group defects in bulk crystals, placed in the middle of such stacks' channels, HSE06 gave a value for 43, and was 0.13 eV off on average (7% of the gap). That missed our marks, but beat predicting no change between like cases. Against 24 measured levels of transition metals placed likewise, HSE06 was 0.18 eV off on average (13% of the gap). That passed our check. Against 9 measured levels in insulators, which are less surely assigned, HSE06 gave a value for 7, and was 0.54 eV off on average (8% of the insulator's calculated gap), mostly too low. That missed our marks, but beat predicting no change between like cases. Against 36 measured valence offsets at insulators, HSE06 was 0.73 eV off on average (36% of their size), mostly too low. That missed our marks, but beat predicting no change between like cases. HSE06's isotropic hyperfine couplings were a median of 22% from 9 measured ones. That missed our marks, but beat predicting no change between like cases. This stack's HSE06 barrier for holes from Ge into amorphous HfO₂, as a mean over its interfaces, is 0.86 eV (32%) under the median of 6 laboratories' measurements, which span 0.6 eV. This stack's HSE06 barrier for electrons from Ge into amorphous HfO₂, as a mean over its interfaces, is 1.05 eV (53%) over the median of 3 laboratories' measurements. A 4×4 k-mesh moved r²SCAN's formation energies of seven defects by up to 0.03 eV (about 1%) in a stack on Si that is 12 Å wide, and a Si vacancy's by 0.18 eV (about 5%) in one of 11 Å. The search for forms had one round unless the method says two, and it can miss a lower one, above all in a glass. After one round, a harder search put some charge over 0.1 eV lower in r²SCAN in 18 of 70 random defects, by 0.55 eV on average (19% of those formation energies) and up to 1.3. After two, a third round did so in 8 of 50 others, by 0.47 eV on average (23% of those formation energies) and up to 1.0. A state with fewer than two unpaired electrons had our DFT code's light search for lower electronic states, and its standard one lowered none of 180 such states. In 139 defects, VASP's r²SCAN levels on the same structures differed by 0.02 eV on average (0.8% of the first layer's HSE06 gap).", "notes": ["In HSE06 these atoms have left their sites in the clean stack, by up to 2.3 Å: in charge 0 and −1, Ge1. The energies and levels of such a charge include that rearrangement.", "In HSE06's charge 0 and −1 the H is no atom or hydride, but still a proton on an anion, and each electron beyond charge +1 lies on the stack's own atoms beside it.", "In charge +1 it lies 2.1 Å into the amorphous HfO₂ from interface 2, the lower (001) face of Ge under HfO₂.", "At a level outside the gap of Ge, one of the two charges would in time give its carrier to those bands. It stays at the defect here, since this thin cell's gap is wider or its own atoms hold it.", "In the cell of twice the area, the stack rearranged far from the defect in charge +1, 0 and −1, so that gives no check."], "conventions": "Edges, levels and orbitals count from each functional's own valence edge of Ge, where that layer comes nearest to the defect. A formation energy has the Fermi level there, and exchanges atoms with H₂ molecules. Atoms keep their numbers in the clean stack. The near atoms' places count from the defect's centre, with z across the layers. Each is at its periodic image nearest that, so a bond may cross the cell's edge. An IAO charge is an atom's charge in our DFT code's intrinsic atomic orbitals. A distortion includes any shift of whole layers against each other, which so small a cell can exaggerate.", "band_edges_eV": {"HSE06": {"Ge": {"valence": 0.0, "conduction": 0.67}, "amorphous HfO₂": {"valence": -1.79, "conduction": 3.77}}, "HISS": {"Ge": {"valence": 0.0, "conduction": 0.93}, "amorphous HfO₂": {"valence": -2.1, "conduction": 4.26}}, "TASK": {"Ge": {"valence": 0.0}, "amorphous HfO₂": {"valence": -1.36, "conduction": 3.96}}, "r²SCAN": {"Ge": {"valence": 0.0, "conduction": 0.26}, "amorphous HfO₂": {"valence": -1.26, "conduction": 3.19}}, "G₀W₀ from HSE06, in the bulk crystal, on HSE06's scale, with no like correction to the defect's levels": {"known_error": "G₀W₀'s edges aren't shown to be better than the hybrids'.", "Ge": {"conduction": 0.27}}}, "lowest held charges as the Fermi level rises through the gap of Ge": {"HSE06": ["+1"], "HISS": ["+1"], "TASK": ["+1"], "r²SCAN": ["+1"]}, "charge_transition_levels": [{"charges": "+1/0", "eV": {"HSE06": 2.21, "HISS": 2.79, "TASK": 2.64, "r²SCAN": 1.83}, "against Ge": {"over the conduction edge": ["HSE06", "HISS", "TASK", "r²SCAN"]}, "in_HSE06": {"both_charges_can_be_the_lowest": false, "note": "The two charges differ in their bonds, so the distortion and any relaxation energy include that rebonding, which may have a barrier.", "from the edges of Ge, eV": {"over_valence": 2.21, "under_conduction": -1.55}, "from the edges of amorphous HfO₂, eV": {"over_valence": 4.0, "under_conduction": 1.55}}}, {"charges": "+1/−1", "eV": {"HSE06": 1.41, "HISS": 1.83, "TASK": 1.66}, "against Ge": {"over the conduction edge": ["HSE06", "HISS", "TASK", "r²SCAN"]}, "in_HSE06": {"both_charges_can_be_the_lowest": true, "note": "The two charges differ in their bonds, so the distortion and any relaxation energy include that rebonding, which may have a barrier.", "from the edges of Ge, eV": {"over_valence": 1.41, "under_conduction": -0.75}, "from the edges of amorphous HfO₂, eV": {"over_valence": 3.2, "under_conduction": 2.36}}}, {"charges": "0/−1", "against Ge": {"in the gap": ["HSE06", "HISS", "TASK"], "over the conduction edge": ["r²SCAN"]}, "in_HSE06": {"both_charges_can_be_the_lowest": false, "from the edges of Ge, eV": {"under_conduction": 0.06}, "from the edges of amorphous HfO₂, eV": {"over_valence": 2.39, "under_conduction": 3.16}, "at the fixed atoms of charge 0": {"vertical_level_eV": 0.58}}}], "charge_states": [{"charge": "+1", "formation_energy_eV": {"HSE06": -2.09, "HISS": -2.45, "r²SCAN": -1.72}, "in_HSE06": {"net_spin_moment_mu_B": 0, "atoms": [{"atom": "H216", "bonds_angstrom": {"O206": 0.96}}, {"atom": "O93", "bonds_angstrom": {"Ge82": 1.713, "Hf214": 2.059}, "bond_angles_degrees": [143.4], "iao_charge": -0.8, "iao_charge_in_the_clean_stack": -0.8}, {"atom": "Hf137", "bonds_angstrom": {"O172": 2.016, "O115": 2.033, "O167": 2.047, "O211": 2.05, "O186": 2.095, "O89": 2.445}, "iao_charge": 1.55, "iao_charge_in_the_clean_stack": 1.56}, {"atom": "O102", "bonds_angstrom": {"Ge1": 1.786, "Ge2": 1.787}, "bond_angles_degrees": [135.3], "iao_charge": -0.83, "iao_charge_in_the_clean_stack": -0.81}, {"atom": "Hf162", "bonds_angstrom": {"O103": 2.048, "O213": 2.068, "O158": 2.081, "O155": 2.084, "O173": 2.085, "O178": 2.244}, "iao_charge": 1.56, "iao_charge_in_the_clean_stack": 1.59}, {"atom": "Hf153", "bonds_angstrom": {"O192": 1.909, "O156": 2.018, "O125": 2.055, "O178": 2.162, "O173": 2.192, "O204": 2.294}, "iao_charge": 1.5, "iao_charge_in_the_clean_stack": 1.56}, {"atom": "O158", "bonds_angstrom": {"Hf162": 2.081, "Hf112": 2.101, "Hf199": 2.138}, "bond_angles_degrees": [95.7, 101.1, 146.5], "iao_charge": -0.78, "iao_charge_in_the_clean_stack": -0.77}, {"atom": "O198", "bonds_angstrom": {"Hf189": 2.01, "Hf202": 2.021, "Hf131": 2.202}, "bond_angles_degrees": [95.3, 106.5, 140.3], "iao_charge": -0.74, "iao_charge_in_the_clean_stack": -0.77}], "new_bonds_angstrom": {"O103–Hf199": 2.66, "Hf119–O148": 2.12, "Hf131–O198": 2.2, "O158–Hf162": 2.08, "Hf162–O178": 2.24, "Hf166–O173": 2.44, "O206–H216": 0.96}, "broken_bonds_angstrom": {"O93–Hf137": 3.26, "O102–Hf162": 3.33, "Hf153–O158": 3.1, "Hf153–O198": 3.25, "Hf162–O206": 3.64}, "largest_move_of_a_host_atom_angstrom": {"within 5 Å": 1.03, "beyond": 0.63}, "included_correction_for_periodic_images_eV": 0.07, "near_atoms_angstrom": {"O102": [0.38, -0.46, -0.09], "Ge1": [-0.85, 0.54], "O103": [0.99, -1.01], "Ge2": [1.5, -1.64, 0.64], "Ge9": [0.3, 2.44, 1.8], "Hf162": [-0.86, 0.81, -2.91], "O213": [-0.76, -1.25, -2.84], "Ge14": [-2.47, -0.31, 2.1], "O104": [2.28, -2.57, -0.59], "Ge10": [3.06, -0.3], "Ge11": [0.15, -3.15], "O100": [-2.51, -2.8, -0.26], "H216": [3.24, -0.16, -2.18], "Ge4": [2.19, 3.3, 0.48], "O206": [2.72, 0.18, -2.92], "O155": [0.64, 2.2, -3.3], "O106": [1.78, 3.55, -1.19], "Ge6": [-3.76, -1.68, 0.6], "O178": [-2.88, -0.11, -3.25], "O158": [-2.35, 2.25, -3.1], "Hf199": [-4.0, 1.27, -2.16], "O173": [-0.92, 0.77, -4.99], "Hf112": [-2.97, 4.21, -2.63], "Hf189": [-0.02, 2.7, -5.36], "O204": [-1.67, -1.59, -5.61], "Hf153": [-3.02, 0.25, -5.38], "O192": [-4.29, -1.17, -5.39], "O198": [-1.88, 3.25, -5.9], "O156": [-4.2, 1.83, -5.8], "O125": [-2.4, 0.1, -7.33], "Hf131": [-1.45, 5.41, -5.88], "O167": [1.75, -0.14, -7.97], "Hf202": [-3.23, 2.95, -7.37], "O115": [-0.59, 0.06, -9.25], "Hf137": [1.31, 0.04, -9.96], "O211": [1.27, 2.09, -9.96], "O172": [1.04, -1.93, -10.26], "O186": [3.24, -10.46], "Hf214": [2.99, 3.28, -10.52], "O89": [0.58, 0.19, -12.29], "O93": [2.78, 2.0, -12.12], "Ge82": [1.64, 1.38, -13.25]}}, "higher_forms_without_the_electronic_search": {"r²SCAN": [{"eV_higher": 0.46, "net_spin_moment_mu_B": 0, "new_bonds_angstrom": {"O103–Hf199": 2.58, "O111–H216": 1.0, "Hf131–O198": 2.28}, "broken_bonds_angstrom": {"O111–Hf160": 3.41, "Hf119–O125": 3.0, "Hf119–O192": 3.22, "Hf153–O198": 2.95, "O176–Hf199": 3.05}}, {"eV_higher": 1.05, "net_spin_moment_mu_B": 0, "new_bonds_angstrom": {"Ge1–O106": 1.87, "Ge1–O209": 1.75, "O102–H216": 0.97, "O111–Hf149": 2.2, "O121–Hf129": 2.33, "Hf123–O178": 2.25, "Hf131–O198": 2.23, "O132–Hf149": 2.43, "O138–Hf149": 2.26}, "broken_bonds_angstrom": {"Ge1–Ge14": 4.01, "Ge1–O102": 3.72, "O111–Hf160": 3.44, "Hf119–O125": 3.03, "Hf149–O209": 3.64, "Hf153–O198": 2.99}}, {"eV_higher": 1.36, "net_spin_moment_mu_B": 0, "new_bonds_angstrom": {"O106–H216": 0.99}, "broken_bonds_angstrom": {"O111–Hf160": 3.1}}, {"eV_higher": 1.6, "net_spin_moment_mu_B": 0, "new_bonds_angstrom": {"O102–H216": 1.03, "O103–Hf199": 2.59, "Hf131–O198": 2.28, "O158–Hf162": 2.82, "Hf162–O178": 2.42, "Hf166–O173": 2.38}, "broken_bonds_angstrom": {"O93–Hf137": 3.29, "O102–Hf162": 3.17, "Hf153–O198": 3.12}}, {"eV_higher": 2.03, "net_spin_moment_mu_B": 0, "new_bonds_angstrom": {"Ge1–O110": 1.93, "Ge1–O209": 1.86, "O102–H216": 0.97, "Hf112–O215": 2.51}, "broken_bonds_angstrom": {"Ge1–Ge14": 3.49, "Ge1–O102": 3.79}}, {"eV_higher": 2.36, "net_spin_moment_mu_B": 0, "new_bonds_angstrom": {"Ge4–H216": 1.85, "Ge5–H216": 1.63}, "broken_bonds_angstrom": {"Ge4–Ge5": 3.46}}, {"eV_higher": 2.66, "net_spin_moment_mu_B": 0, "new_bonds_angstrom": {"Ge1–H216": 1.7, "Ge9–H216": 1.66, "O103–Hf199": 2.53, "Hf131–O198": 2.27, "Hf166–O173": 2.48}, "broken_bonds_angstrom": {"Ge1–Ge9": 3.21, "O93–Hf137": 3.28, "O102–Hf162": 2.88, "O111–Hf160": 3.16, "Hf119–O125": 2.94, "Hf119–O192": 3.12, "Hf153–O198": 3.0, "O176–Hf199": 2.93}}]}}, {"charge": "0", "formation_energy_eV": {"HSE06": 0.13, "HISS": 0.34, "r²SCAN": 0.11}, "in_HSE06": {"net_spin_moment_mu_B": 1, "atoms": [{"atom": "H216", "bonds_angstrom": {"O102": 0.968}, "iao_charge": 0.38}, {"atom": "Ge1", "bonds_angstrom": {"O103": 1.783, "O209": 1.923, "O106": 2.0, "Ge9": 2.744}, "bond_angles_degrees": [82.3, 83.7, 98.7, 99.2, 103.6, 155.2], "iao_charge": 0.84, "iao_charge_in_the_clean_stack": 0.89}, {"atom": "Ge14", "bonds_angstrom": {"Ge17": 2.477, "Ge22": 2.488, "Ge6": 2.492}, "bond_angles_degrees": [92.4, 93.8, 103.2], "iao_charge": -0.16, "iao_charge_in_the_clean_stack": -0.13}, {"atom": "O102", "bonds_angstrom": {"H216": 0.968, "Ge2": 1.843, "Hf162": 2.386}, "bond_angles_degrees": [97.9, 111.2, 150.4], "iao_charge": -0.76, "iao_charge_in_the_clean_stack": -0.81}, {"atom": "O111", "bonds_angstrom": {"Hf129": 2.026, "Hf142": 2.057}, "bond_angles_degrees": [151.5], "iao_charge": -0.82, "iao_charge_in_the_clean_stack": -0.79}, {"atom": "Hf160", "bonds_angstrom": {"O183": 1.99, "O208": 2.009, "O176": 2.047, "O156": 2.082, "O184": 2.257, "O207": 2.258}, "iao_charge": 1.53, "iao_charge_in_the_clean_stack": 1.55}, {"atom": "Hf153", "bonds_angstrom": {"O178": 2.089, "O192": 2.103, "O156": 2.109, "O173": 2.15, "O125": 2.177, "O158": 2.293, "O204": 2.331}, "iao_charge": 1.57, "iao_charge_in_the_clean_stack": 1.56}, {"atom": "O198", "bonds_angstrom": {"Hf189": 2.035, "Hf202": 2.036, "Hf131": 2.352}, "bond_angles_degrees": [92.3, 103.6, 146.5], "iao_charge": -0.77, "iao_charge_in_the_clean_stack": -0.77}], "new_bonds_angstrom": {"Ge1–O106": 2.0, "O102–H216": 0.97, "Hf131–O198": 2.35}, "broken_bonds_angstrom": {"Ge1–Ge14": 3.83, "Ge1–O102": 3.78, "O111–Hf160": 3.23, "Hf153–O198": 2.88}, "largest_move_of_a_host_atom_angstrom": {"within 5 Å": 2.29, "beyond": 0.43}, "hirshfeld_spins": {"Ge9": 0.19, "Ge1": 0.11, "Ge18": 0.07, "Ge14": 0.06}, "hyperfine_couplings_MHz": [{"atom": "Ge9", "isotope": "Ge-73", "isotropic": -191.6, "principal_values": [-208.8, -183.9, -182.2]}, {"atom": "Ge1", "isotope": "Ge-73", "isotropic": -153.3, "principal_values": [-161.7, -150.3, -147.8]}, {"atom": "Ge14", "isotope": "Ge-73", "isotropic": -106.1, "principal_values": [-111.3, -105.8, -101.2]}, {"atom": "Ge15", "isotope": "Ge-73", "isotropic": -72.6, "principal_values": [-77.2, -71.1, -69.6]}], "localised_orbitals": [{"eV": 0.66, "spin": "down", "filling": 0.0, "share_on_the_near_atoms": 0.41, "largest_shares": {"Ge9": 0.15, "Ge1": 0.09, "Ge18": 0.06, "Ge14": 0.06}}], "included_correction_for_periodic_images_eV": -0.13, "near_atoms_angstrom": {"H216": [0.0, 0.0, 0.0], "O102": [-0.46], "O103": [-0.95, -1.33], "Ge2": [1.6, -1.67, 0.52], "Hf162": [0.16, 0.47, -2.65], "Ge14": [-2.11, 0.14, 1.96], "Ge9": [-0.02, 2.17, 2.08], "Ge1": [-0.96, 2.95, -0.38], "O213": [-0.77, -1.35, -2.76], "Ge10": [3.03, -0.3, 1.94], "Ge11": [0.13, -3.06], "O206": [2.15, 0.17, -2.98], "O104": [2.45, -2.7, -0.56], "O106": [0.93, 3.52, -0.67], "O100": [-2.49, -2.75, -0.21], "Ge4": [1.89, 3.23, 0.85], "Ge6": [-3.56, -1.46], "Ge17": [-1.21, -1.65, 3.41], "O178": [-3.15, -0.32, -3.24], "O173": [-0.72, 0.89, -4.5], "O209": [-1.29, 4.19, -1.81], "O158": [-2.98, 2.11, -3.45], "Hf129": [2.9, -3.87], "Ge22": [-4.0, 1.06, 3.3], "O111": [3.63, 3.55, -2.82], "Hf153": [-2.75, 0.53, -5.1], "O204": [-1.49, -1.39, -5.51], "Hf189": [0.05, 2.69, -5.28], "O176": [-5.12, 3.33, -3.17], "O192": [-4.01, -5.51], "O198": [-1.83, 3.12, -5.93], "O183": [4.38, 1.96, -5.33], "O156": [-4.2, 1.86, -5.86], "Hf142": [4.99, 5.06, -2.55], "O125": [-2.27, 0.26, -7.21], "Hf131": [-1.39, 5.44, -5.93], "Hf160": [-5.52, 3.32, -5.18], "Hf202": [-3.2, 2.89, -7.41], "O208": [-4.43, 4.31, -6.54], "O184": [-5.61, 5.46, -4.47], "O207": [4.41, 4.57, -6.42]}}, "higher_forms_without_the_electronic_search": {"r²SCAN": [{"eV_higher": 0.2, "net_spin_moment_mu_B": 1, "new_bonds_angstrom": {"Ge1–O110": 2.1, "O102–H216": 0.97}, "broken_bonds_angstrom": {"Ge1–Ge9": 2.84, "Ge1–Ge14": 3.58, "Ge1–O102": 3.9}}, {"eV_higher": 0.5, "net_spin_moment_mu_B": 1, "new_bonds_angstrom": {"O102–H216": 1.0}, "broken_bonds_angstrom": {"Ge1–O102": 3.65}}, {"eV_higher": 0.63, "net_spin_moment_mu_B": 1, "new_bonds_angstrom": {"O102–H216": 0.97}, "broken_bonds_angstrom": {"Ge1–O102": 3.44}}, {"eV_higher": 1.31, "net_spin_moment_mu_B": 1, "broken_bonds_angstrom": {"Ge5–Ge13": 3.21}}]}}, {"charge": "−1", "in_HSE06": {"net_spin_moment_mu_B": 0, "atoms": [{"atom": "H216", "bonds_angstrom": {"O102": 0.97}, "iao_charge": 0.38}, {"atom": "Ge1", "bonds_angstrom": {"O103": 1.804, "O106": 2.053, "Ge9": 2.79}, "bond_angles_degrees": [80.6, 82.1, 96.0, 96.6, 100.7, 156.7], "iao_charge": 0.76, "iao_charge_in_the_clean_stack": 0.89}, {"atom": "Ge14", "bonds_angstrom": {"Ge6": 2.486, "Ge17": 2.497, "Ge22": 2.505}, "bond_angles_degrees": [91.6, 91.8, 100.5], "iao_charge": -0.17, "iao_charge_in_the_clean_stack": -0.13}, {"atom": "O102", "bonds_angstrom": {"H216": 0.97, "Ge2": 1.851, "Hf162": 2.361}, "bond_angles_degrees": [99.1, 110.4, 150.4], "iao_charge": -0.76, "iao_charge_in_the_clean_stack": -0.81}, {"atom": "O111", "bonds_angstrom": {"Hf129": 2.018, "Hf142": 2.054}, "bond_angles_degrees": [152.3], "iao_charge": -0.81, "iao_charge_in_the_clean_stack": -0.79}, {"atom": "Hf160", "bonds_angstrom": {"O183": 1.993, "O208": 2.014, "O176": 2.032, "O156": 2.078, "O207": 2.24, "O184": 2.265}, "iao_charge": 1.53, "iao_charge_in_the_clean_stack": 1.55}], "new_bonds_angstrom": {"Ge1–O106": 2.05, "O102–H216": 0.97, "Hf131–O198": 2.39}, "broken_bonds_angstrom": {"Ge1–Ge14": 3.74, "Ge1–O102": 3.82, "O111–Hf160": 3.22}, "largest_move_of_a_host_atom_angstrom": {"within 5 Å": 2.32}, "included_correction_for_periodic_images_eV": 0.05, "near_atoms_angstrom": {"H216": [0.05, 0.09, 0.05], "O102": [0.67, -0.42, -0.5], "O103": [-0.98, 1.48, -1.34], "Ge2": [1.59, -1.65, 0.54], "Hf162": [0.14, 0.49, -2.61], "Ge14": [-2.09, 0.15, 1.88], "Ge9": [0.0, 2.07, 2.07], "O213": [-0.77, -1.34, -2.75], "Ge1": [-1.06, 2.98, -0.34], "Ge11": [0.13, -3.07, 1.93], "Ge10": [3.04, -0.3], "O104": [2.41, -2.67, -0.57], "O206": [2.14, 0.18, -2.97], "O106": [0.89, 3.55, -0.66], "O100": [-2.5, -2.76, -0.21], "Ge4": [1.84, 3.18, 0.85], "Ge6": [-3.59, -1.47, 0.74], "Ge17": [-1.21, -1.63, 3.39], "O209": [-1.33, 4.23, -1.84], "Hf129": [2.89, 1.98, -3.86], "Ge22": [-3.97, 1.04, 3.26], "O111": [3.62, 3.55, -2.83], "O176": [-5.14, 3.37, -3.19], "O183": [4.37, 1.96, -5.32], "O156": [-4.23, 1.88, -5.87], "Hf142": [4.98, 5.07, -2.54], "Hf160": [-5.55, 3.33, -5.18], "O208": [-4.44, 4.32, -6.55], "O207": [4.4, 4.57, -6.42], "O184": [-5.62, 5.48, -4.48]}}, "higher_forms_without_the_electronic_search": {"r²SCAN": [{"eV_higher": 0.29, "net_spin_moment_mu_B": 0, "new_bonds_angstrom": {"Ge7–O104": 1.89, "O102–H216": 0.99, "Hf123–O178": 2.32, "Hf131–O198": 2.28, "Hf166–O173": 2.6}, "broken_bonds_angstrom": {"Ge1–O102": 4.23, "Ge7–O101": 3.14, "O93–Hf137": 3.19, "Hf119–O125": 2.94, "Hf128–O196": 2.84, "Hf153–O198": 3.01}}, {"eV_higher": 0.32, "net_spin_moment_mu_B": 0, "new_bonds_angstrom": {"O102–H216": 1.0}, "broken_bonds_angstrom": {"Ge1–O102": 3.88}}, {"eV_higher": 0.94, "net_spin_moment_mu_B": 0, "new_bonds_angstrom": {"Ge10–H216": 1.57}, "broken_bonds_angstrom": {"Ge10–Ge18": 3.19}}]}}], "agreement_of_the_functionals": {"formation_energies_of_one_sign": "3 of 3"}, "run_times": ["r²SCAN relaxation in our DFT code, 31 runs (215 to 216 atoms): 202 to 1,774 s each on 16 vCPUs (AMD EPYC, AMD EPYC 9755, Intel Xeon, Intel Xeon 6975P-C).", "search of the defect's forms with the learned potential PET-MAD, 2 runs (216 atoms): 414 to 529 s each on 16 vCPUs (AMD EPYC).", "r²SCAN single point with a search for lower states in our DFT code, 6 runs (215 to 216 atoms): 195 to 448 s each on 32 vCPUs (AMD EPYC, AMD EPYC 9755).", "r²SCAN rough single points on the proposed forms in our DFT code, 6 runs (216 atoms): 85 to 361 s each on 16 vCPUs (AMD EPYC, Intel Xeon).", "relaxations with a learned potential, and not DFT, 6 runs (216 atoms): 8 to 18 s each on one shared H100.", "HSE06 relaxation in our DFT code (215 atoms): 27 s on one H200.", "HSE06 single point with a search for lower states in our DFT code (215 atoms): 64 s on one H200.", "HSE06 relaxation in our DFT code, 3 runs (216 atoms): 773 to 1,720 s each on 32 vCPUs (AMD EPYC, Intel Xeon).", "HSE06 single point with a search for lower states in our DFT code, 4 runs (216 atoms): 62 to 69 s each on one H100.", "HISS single point with a search for lower states in our DFT code, 3 runs (216 atoms): 78 to 85 s each on one H100.", "HISS single point with a search for lower states in our DFT code (215 atoms): 97 s on one H200.", "TASK single point with a search for lower states in our DFT code, 3 runs (216 atoms): 19 to 20 s each on one H100.", "TASK single point with a search for lower states in our DFT code (215 atoms): 187 s on 32 vCPUs (AMD EPYC).", "r²SCAN relaxation in our DFT code (215 atoms): 15 s on one H100.", "HSE06 relaxation in our DFT code, 4 runs (430 to 431 atoms): 68 to 285 s each on one H100."]}